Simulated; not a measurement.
{"formula": "CuAl2", "space_group": "I4/mcm", "property": "the elastic constants, and the bulk, shear and Young's moduli", "method": {"name": "small strains, starting from the crystal as relaxed in SCAN", "program": "VASP 6.6.1", "run_in": "SCAN", "as_run": ["VASP strained the relaxed crystal, in SCAN."], "in_general": "The cell is strained slightly along each independent direction, its atoms are relaxed, and the elastic constants are read from the stresses, in the ground state's own method and magnetic order. The moduli are Hill's means for a dense polycrystal at 0 K. They say how a perfect crystal gives at first, and nothing of when it yields or breaks. Our DFT code, VASP or ABINIT gives the forces and stresses, and our own scripts fit the constants to them. Outside our DFT code they also relax the atoms, and they correct VASP's stress for its cutoff."}, "notes": ["VASP strained the relaxed crystal, in SCAN."], "values": {"bulk_modulus_in_GPa": 117, "shear_modulus_in_GPa": 55, "Young's_modulus_in_GPa": 144}, "structure": {"cell": {"a": 5.966, "c": 4.802}, "sites": [["Cu", "4a", 0, 0, 0.25], ["Al", "8h", 0.1596, 0.6596, 0]], "relaxed_in": "SCAN", "starting_structure": "a measured one from the Crystallography Open Database"}, "notes_on_the_results": {"notes": ["Elastic constants in GPa (atoms relaxed under strains of about 2%, x along a and y in the plane of a and b): C₁₁ = 205, C₁₂ = 72.7, C₁₃ = 70.4, C₃₃ = 220, C₄₄ = 45.7, C₆₆ = 52.3.", "A polycrystal, by Hill's mean: bulk modulus 117 GPa, shear modulus 55.5 GPa, Young's modulus 144 GPa, Poisson's ratio 0.30."]}, "run_times": {"this_calculation": ["The learned potential PET-OMat, finite-difference Hessian to precondition DFT's relaxation, 4 runs (6 atoms): 11 to 12 s each on 4 vCPUs (AMD EPYC), summing to 46 s.", "VASP, SCAN relaxation in a fixed cell for the elastic constants, 2 runs (6 atoms, 14×14×14 k-mesh, 4 steps): 9.0 to 13 min each on 32 vCPUs (AMD EPYC).", "VASP, SCAN relaxation in a fixed cell for the elastic constants, 2 runs (6 atoms, 14×14×14 k-mesh, 3 steps): 11 min each on 16 vCPUs (AMD EPYC).", "Together these used 18 vCPU-hours."]}}